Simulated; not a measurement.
{"material": "Mo₀.₂₅W₀.₇₅S₂ on WSTe", "family": "stacked monolayers of transition-metal dichalcogenides", "design": {"first": "WSTe", "second": "Mo0.25W0.75S2"}, "what": "The band offsets of one monolayer on another. The barrier for an electron is the second sheet's conduction edge less the first's, and for a hole the first's valence edge less the second's. Where a sheet's two faces are of different elements, the one named last faces the other sheet. A polar sheet's free structure may be given either way up. No sheet's stability was tested. Structures are Cartesian, in Å.", "method": "Each free sheet is relaxed in r²SCAN+rVV10 within its structure type, after a rough relaxation in PBEsol. Its band edges against the vacuum are HSE06's, with r²SCAN's shift by spin–orbit coupling. A slightly strained common cell, relaxed in r²SCAN+rVV10, adds the dipole that joining makes. It stands for a twisted or incommensurate stack, on which the spacing and binding depend. The sheets' mixing of states and screening of each other are left out, as are excitons, and an alloy is one ordered cell. All is in VASP, without spin polarisation.", "check_against_measurements": {"summary": "Five measured barriers for electrons, all between dichalcogenides of Mo, W or Pt, were missed by 0.07 eV on average, and the difference between two that share a sheet by 0.13 eV, against 0.29 for predicting no change. Three are differences of excitons' energies that neglect their binding, so are probably too small (Baranowski 2017, Catanzaro 2023, Zhao 2024), one is converted from a valence offset (Li 2021, with Goryca 2019's gaps), and the only one from tunnelling spectra was missed by 0.26 eV (Zhang 2025). No polar sheet, no sheet of Zr, Hf or Pd, and no gap or binding energy was checked.", "properties": {"barrier for electrons": {"bar": "missed, with only five measured junctions and four independent changes, where it asks for six of each (their error in a change was 0.13 eV, against 0.29 for predicting none)", "least_change_taken_as_resolved": "0.3 eV"}}, "failed": {"barrier for holes": "an error in a change of 1.12 eV, against a bar of 0.35 and 1.07 for predicting no change, mostly through three doubtful measurements among nine"}}, "first": {"name": "WSTe", "formula": "WTeS", "structure_type": "trigonal prisms, like MoS₂", "edges_against_the_facing_vacuum_eV": {"r2SCAN": {"valence": -4.419, "conduction": -3.064}, "HSE06": {"valence": -4.64, "conduction": -2.903}, "HSE06_with_spin_orbit_shift": {"valence": -4.597, "conduction": -2.948}}, "edges_in_this_cell's_zone": ["0.06 Å⁻¹ from Γ", "K"], "gap_eV": 1.649, "least_direct_gap_eV": 1.746, "vacuum_rise_from_far_to_facing_side_eV": -1.481, "before_relaxing": {"symbols": ["S", "W", "Te"], "cell": [[3.1702, 0.0, 0.0], [-1.5851, 2.745474, 0.0], [0.0, 0.0, 17.635568]], "positions": [[0.0, 1.830316, 7.0], [0.0, 0.0, 8.583144], [0.0, 1.830316, 10.635568]]}, "relaxed": {"symbols": ["S", "W", "Te"], "cell": [[3.349885, 0.0, 0.0], [-1.674943, 2.901086, 0.0], [0.0, 0.0, 17.371237]], "positions": [[-0.0, 1.934057, 7.0], [-0.0, 0.0, 8.476005], [-0.0, 1.934057, 10.371237]]}}, "second": {"name": "Mo0.25W0.75S2", "formula": "MoW3S8", "structure_type": "trigonal prisms, with the metals ordered in a 2×2 cell", "edges_against_the_facing_vacuum_eV": {"r2SCAN": {"valence": -5.96, "conduction": -4.065}, "HSE06": {"valence": -6.17, "conduction": -3.912}, "HSE06_with_spin_orbit_shift": {"valence": -5.996, "conduction": -3.948}}, "edges_in_this_cell's_zone": ["K", "K"], "gap_eV": 2.048, "least_direct_gap_eV": 2.048, "vacuum_rise_from_far_to_facing_side_eV": -0.0, "before_relaxing": {"symbols": ["S", "Mo", "S", "S", "W", "S", "S", "W", "S", "S", "W", "S"], "cell": [[6.3142, 0.0, 0.0], [-3.1571, 5.468258, 0.0], [0.0, 0.0, 17.153204]], "positions": [[-0.0, 1.822753, 7.0], [0.0, 0.0, 8.576602], [-0.0, 1.822753, 10.153204], [-1.57855, 4.556881, 7.0], [-1.57855, 2.734129, 8.576602], [-1.57855, 4.556881, 10.153204], [3.1571, 1.822753, 7.0], [3.1571, 0.0, 8.576602], [3.1571, 1.822753, 10.153204], [1.57855, 4.556881, 7.0], [1.57855, 2.734129, 8.576602], [1.57855, 4.556881, 10.153204]]}, "relaxed": {"symbols": ["S", "Mo", "S", "S", "W", "S", "S", "W", "S", "S", "W", "S"], "cell": [[6.348721, 0.0, 0.0], [-3.17436, 5.498154, 0.0], [0.0, 0.0, 17.122658]], "positions": [[-0.0, 1.835131, 7.0], [-0.0, 0.0, 8.561329], [-0.0, 1.835131, 10.122658], [-1.58509, 4.580588, 7.0], [-1.58176, 2.752206, 8.561329], [-1.58509, 4.580588, 10.122658], [3.17436, 1.832718, 7.002283], [-0.0, 5.491895, 8.561329], [3.17436, 1.832718, 10.120376], [1.58509, 4.580588, 7.0], [1.58176, 2.752206, 8.561329], [1.58509, 4.580588, 10.122658]]}}, "alignment": "type II, with electrons in Mo₀.₂₅W₀.₇₅S₂ and holes in WSTe, 0.75 eV apart", "barriers_from_first_into_second_eV": {"electron": -0.896, "hole": 1.294}, "stack": {"principal_strains": [[0.026, 0.026], [-0.0241, -0.0241]], "spacing_A": 3.676, "rigid_binding_meV_per_A2": 18.26, "rise_of_second_sheet_by_the_dipole_eV": 0.105, "before_relaxing": {"symbols": ["S", "W", "Te", "S", "W", "Te", "S", "W", "Te", "S", "W", "Te", "S", "W", "Te", "S", "W", "Te", "S", "W", "Te", "S", "W", "Te", "S", "W", "Te", "S", "W", "Te", "S", "W", "Te", "S", "W", "Te", "S", "W", "Te", "S", "Mo", "S", "S", "W", "S", "S", "W", "S", "S", "W", "S", "S", "Mo", "S", "S", "W", "S", "S", "W", "S", "S", "W", "S", "S", "Mo", "S", "S", "W", "S", "S", "W", "S", "S", "W", "S", "S", "Mo", "S", "S", "W", "S", "S", "W", "S", "S", "W", "S"], "cell": [[12.391682, 0.0, 0.0], [-6.195842, 10.731511, 0.0], [0.0, 0.0, 23.985895]], "positions": [[-1.429811, 8.530175, 7.0], [-2.85962, 9.90601, 8.476005], [-1.429811, 8.530175, 10.371237], [1.906411, 7.704674, 7.0], [0.476602, 9.080509, 8.476005], [1.906411, 7.704674, 10.371237], [5.242633, 6.879174, 7.0], [3.812824, 8.255008, 8.476005], [5.242633, 6.879174, 10.371237], [8.578856, 6.053673, 7.0], [7.149046, 7.429508, 8.476005], [8.578856, 6.053673, 10.371237], [-0.476604, 5.228172, 7.0], [-1.906413, 6.604007, 8.476005], [-0.476604, 5.228172, 10.371237], [2.859618, 4.402671, 7.0], [1.429809, 5.778506, 8.476005], [2.859618, 4.402671, 10.371237], [6.19584, 3.57717, 7.0], [4.766031, 4.953005, 8.476005], [6.19584, 3.57717, 10.371237], [9.532062, 2.751669, 7.0], [8.102253, 4.127504, 8.476005], [9.532062, 2.751669, 10.371237], [0.476602, 1.926169, 7.0], [-0.953207, 3.302003, 8.476005], [0.476602, 1.926169, 10.371237], [3.812825, 1.100668, 7.0], [2.383015, 2.476503, 8.476005], [3.812825, 1.100668, 10.371237], [7.149047, 0.275167, 7.0], [5.719238, 1.651002, 8.476005], [7.149047, 0.275167, 10.371237], [4.289427, 10.181177, 7.0], [9.05546, 0.825501, 8.476005], [4.289427, 10.181177, 10.371237], [-4.766033, 9.355676, 7.0], [0.0, 0.0, 8.476005], [-4.766033, 9.355676, 10.371237], [-1.236921, 4.640286, 16.985895], [-2.787921, 5.535755, 15.424566], [-1.236921, 4.640286, 13.863237], [1.85692, 4.640286, 16.985895], [0.309999, 5.529648, 15.424566], [1.85692, 4.640286, 13.863237], [9.603762, 1.958586, 16.983612], [1.85367, 2.855932, 15.424566], [9.603762, 1.958586, 13.865519], [0.31, 1.960941, 16.985895], [-1.233671, 2.855932, 15.424566], [0.31, 1.960941, 13.863237], [4.95892, 4.640286, 16.985895], [3.40792, 5.535755, 15.424566], [4.95892, 4.640286, 13.863237], [8.052761, 4.640286, 16.985895], [6.50584, 5.529648, 15.424566], [8.052761, 4.640286, 13.863237], [3.407921, 1.958586, 16.983612], [8.049511, 2.855932, 15.424566], [3.407921, 1.958586, 13.865519], [6.505841, 1.960941, 16.985895], [4.96217, 2.855932, 15.424566], [6.505841, 1.960941, 13.863237], [-4.334843, 10.006041, 16.985895], [0.31, 0.17, 15.424566], [-4.334843, 10.006041, 13.863237], [-1.241001, 10.006041, 16.985895], [-2.787922, 10.895403, 15.424566], [-1.241001, 10.006041, 13.863237], [6.50584, 7.324341, 16.983612], [-1.244251, 8.221688, 15.424566], [6.50584, 7.324341, 13.865519], [-2.787921, 7.326696, 16.985895], [-4.331592, 8.221688, 15.424566], [-2.787921, 7.326696, 13.863237], [1.860998, 10.006041, 16.985895], [6.505841, 0.17, 15.424566], [1.860998, 10.006041, 13.863237], [4.95484, 10.006041, 16.985895], [3.407919, 10.895403, 15.424566], [4.95484, 10.006041, 13.863237], [0.309999, 7.324341, 16.983612], [4.95159, 8.221688, 15.424566], [0.309999, 7.324341, 13.865519], [3.40792, 7.326696, 16.985895], [1.864249, 8.221688, 15.424566], [3.40792, 7.326696, 13.863237]]}, "relaxed": {"symbols": ["S", "W", "Te", "S", "W", "Te", "S", "W", "Te", "S", "W", "Te", "S", "W", "Te", "S", "W", "Te", "S", "W", "Te", "S", "W", "Te", "S", "W", "Te", "S", "W", "Te", "S", "W", "Te", "S", "W", "Te", "S", "W", "Te", "S", "Mo", "S", "S", "W", "S", "S", "W", "S", "S", "W", "S", "S", "Mo", "S", "S", "W", "S", "S", "W", "S", "S", "W", "S", "S", "Mo", "S", "S", "W", "S", "S", "W", "S", "S", "W", "S", "S", "Mo", "S", "S", "W", "S", "S", "W", "S", "S", "W", "S"], "cell": [[12.391682, 0.0, 0.0], [-6.195842, 10.731511, 0.0], [0.0, 0.0, 24.166592]], "positions": [[-1.429184, 8.530432, 7.001374], [-2.859293, 9.904255, 8.44836], [-1.430023, 8.52829, 10.313373], [1.905891, 7.703862, 7.001344], [0.476135, 9.080166, 8.449741], [1.906354, 7.705335, 10.31313], [5.242197, 6.878939, 7.000502], [3.811373, 8.25394, 8.448209], [5.240929, 6.877784, 10.312578], [8.578306, 6.053146, 7.001037], [7.148059, 7.427723, 8.447574], [8.578209, 6.053782, 10.31269], [-0.47724, 5.228771, 7.00098], [-1.906474, 6.604461, 8.448936], [-0.473264, 5.230161, 10.310334], [2.860331, 4.402274, 7.000813], [1.430596, 5.77888, 8.448651], [2.863533, 4.401746, 10.310541], [6.195757, 3.576817, 7.001704], [4.767107, 4.952431, 8.447979], [6.196184, 3.577715, 10.313316], [9.531765, 2.751669, 7.0], [8.101081, 4.128229, 8.447934], [9.531182, 2.756115, 10.308986], [0.476451, 1.925193, 7.000784], [-0.953469, 3.303534, 8.446889], [0.478066, 1.92658, 10.305364], [3.812953, 1.100169, 7.000294], [2.384854, 2.476258, 8.446893], [3.813886, 1.097009, 10.310284], [7.148487, 0.275605, 7.001099], [5.719222, 1.651329, 8.448517], [7.146892, 0.276547, 10.312537], [4.289444, 10.181383, 7.001255], [9.053285, 0.826563, 8.447644], [4.284329, 10.182057, 10.308531], [-4.766914, 9.355866, 7.001231], [-0.000837, -0.000938, 8.449002], [-4.768295, 9.350806, 10.309242], [-1.238872, 4.641978, 17.164457], [-2.788706, 5.535684, 15.574415], [-1.242403, 4.638952, 13.988077], [1.859628, 4.642637, 17.164094], [0.308249, 5.531089, 15.576187], [1.85438, 4.642564, 13.987685], [9.603982, 1.958376, 17.163007], [1.853507, 2.856549, 15.578852], [9.603669, 1.954171, 13.991862], [0.310462, 1.958893, 17.166592], [-1.235868, 2.854868, 15.578684], [0.308265, 1.958897, 13.995145], [4.957853, 4.641938, 17.162555], [3.407618, 5.536187, 15.573985], [4.955683, 4.642654, 13.982109], [8.055273, 4.641749, 17.16274], [6.506081, 5.530751, 15.573513], [8.054114, 4.639161, 13.983073], [3.409482, 1.959513, 17.162594], [8.049976, 2.854268, 15.575548], [3.405341, 1.962394, 13.990368], [6.506439, 1.958746, 17.162962], [4.961387, 2.856367, 15.574188], [6.505647, 1.957805, 13.983037], [-4.335243, 10.007228, 17.165093], [0.311195, 0.170158, 15.579197], [-4.334633, 10.011175, 13.990033], [-1.237584, 10.00761, 17.163109], [3.408925, 0.16664, 15.576816], [-1.238551, 10.009333, 13.983772], [6.507308, 7.324223, 17.161447], [-1.243203, 8.221712, 15.574886], [6.508225, 7.325959, 13.986343], [-2.787016, 7.324515, 17.163136], [-4.331374, 8.221921, 15.575297], [-2.787489, 7.325699, 13.983292], [1.859534, 10.006696, 17.163386], [6.506607, 0.169774, 15.574102], [1.860813, 10.004858, 13.984461], [4.957803, 10.006731, 17.165293], [9.604285, 0.163277, 15.577344], [4.960441, 10.006378, 13.991127], [0.310772, 7.32492, 17.161375], [4.953459, 8.220301, 15.576234], [0.308095, 7.324202, 13.984973], [3.408601, 7.324264, 17.163214], [1.863356, 8.220364, 15.574553], [3.408514, 7.324463, 13.983556]]}}, "run_times": ["r²SCAN+rVV10 relaxation of a free sheet in VASP, on 10×10 k-points (3 atoms): 247 s on 16 vCPUs (Intel Xeon).", "r²SCAN and HSE06 bands of a free sheet in VASP, on 18×18 k-points (3 atoms): 421 s on 16 vCPUs (AMD EPYC).", "r²SCAN bands of a free sheet with spin–orbit coupling in VASP, on 36×36 k-points (3 atoms): 406 s on 16 vCPUs (Intel Xeon).", "r²SCAN+rVV10 relaxation of a free sheet in VASP, on 5×5 k-points (12 atoms): 1,694 s on 16 vCPUs (AMD EPYC).", "r²SCAN and HSE06 bands of a free sheet in VASP, on 6×6 k-points (12 atoms): 238 s on 60 vCPUs (Intel Xeon).", "r²SCAN bands of a free sheet with spin–orbit coupling in VASP, on 6×6 k-points (12 atoms): 165 s on 60 vCPUs (Intel Xeon).", "r²SCAN+rVV10 search for the stack's spacing in VASP, on 2×2 k-points (87 atoms): 2,482 s on 60 vCPUs (AMD EPYC).", "r²SCAN+rVV10 relaxation of the stack in VASP, on 2×2 k-points (87 atoms): 2,041 s on 60 vCPUs (AMD EPYC).", "r²SCAN+rVV10 energy and dipole of the stack in VASP, on 2×2 k-points (87 atoms): 1,646 s on 60 vCPUs (AMD EPYC).", "r²SCAN+rVV10 energy and dipole of the stack's lower sheet in VASP, on 2×2 k-points (39 atoms): 333 s on 60 vCPUs (AMD EPYC).", "r²SCAN+rVV10 energy and dipole of the stack's upper sheet in VASP, on 2×2 k-points (48 atoms): 734 s on 60 vCPUs (AMD EPYC)."]}